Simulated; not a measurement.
{"formula": "Li3LaTe3", "space_group": "R-3", "property": "lattice thermal conductivity", "of": {"temperature_K": 600}, "method": {"name": "the phonons' Boltzmann equation with three-phonon, four-phonon and isotope scattering, and wave-like tunnelling between branches, on forces from r²SCAN+rVV10", "program": "The DFT code, phono3py 4.13 and FourPhonon 1.3, with our own scripts for the force constants", "known_error": "In our tests near 300 K, some in PBEsol, crystals that were too anharmonic for this method or had imaginary modes came out at 0.3 to 4 times the measured value."}, "notes": ["The crystal is taken as perfectly ordered, and any mixing of its elements on one kind of site, as in a solid solution, would usually lower the conductivity, and greatly if their masses differ widely.", "Wavevectors q are in the reciprocal axes of the conventional cell.", "The values leave out spin–orbit coupling.", "The remaining notes are on the crystal's structure and ground state.", "The gap in r²SCAN+rVV10 is typically 20 to 30% too narrow, by our tests.", "With spin–orbit coupling a gap in r²SCAN+rVV10 is usually too narrow, so it needn't be nearer the real one than the gap without."], "caution": "Some of these results are doubtful; see the notes after them.", "values": {"conductivity_W_per_m_K": null}, "structure": {"cell": {"a": 7.988, "c": 22.353}, "sites": [["Li", "18f", 0.0053, 0.319, 0.1231], ["La", "6c", 0, 0, 0.334], ["Te", "18f", 0.0027, 0.3498, 0.9156]], "relaxed_in": "r²SCAN+rVV10", "starting_structure": "a calculated one from the Alexandria database"}, "ground_state": {"method": "r²SCAN+rVV10", "program": "dft", "energy_above_hull_meV_per_atom": 34, "magnetic_order": "none"}, "notes_on_the_results": {"notes": ["The conductivity isn't settled, since in displacements as large as thermal motion's at 600 K the cubic forces are 33.3% of the harmonic ones, and we trust force constants of the lattice at rest only up to 30%. Its phonons' widths are on average 5.2% of their frequencies. The fitted force constants give no imaginary phonon.", "The solution itself came to 1.31 W/(m K), as a mean over directions. That and the figures below may be far off, and count as no values. In our tests, crystals that were too anharmonic mostly came out at 0.4 to 0.9 times their measured conductivities, but CuI at 4 times. The force constants were fitted to the forces in 100 randomly displaced supercells, with Born charges found by perturbation theory with r²SCAN.", "By direction, the solution came to 1.22 W/(m K) in the plane of a and b, and 1.49 along c.", "The heat capacity is 1.38 MJ/(m³ K). In displacements as large as classical thermal motion's, the cubic forces are 33% of the harmonic ones. The strongest bonds set that figure, which says little of a loosely held atom. Over all the modes, most of which carry little heat, the phonons' widths are on average 5.2% of their frequencies, and would be 3.0% without four-phonon scattering. Four-phonon collisions make 14% of the scattering of those that carry the heat.", "Half of the heat is carried by phonons below 28 cm⁻¹, and nine tenths below 69, in a spectrum that reaches 345 and whose widest gap runs from 164 to 242. Half is carried by free paths of over 32 nm, in modes that hold 0.74% of the heat capacity. Half is carried by phonons that are faster than 1.7 km/s, and half by those that live longer than 18 ps. These medians follow whichever modes still carry the heat, so more scattering can raise them.", "By frequency, in steps of 10 cm⁻¹ from zero, the shares of the heat are 5, 25, 25, 19, 7, 4, 4, 3, 0 and 2%, with 5% above 100. By branch, counted from the lowest at each wavevector, the first 6 carry 33, 25, 24, 1, 1 and 2%, and the other 36 together 15%.", "These are the 8 modes with the largest shares of the heat on this mesh of 729 wavevectors, each with its number of equivalent wavevectors, its frequency, speed and lifetime, and their joint share: branch 1 at q = (1/9, 0, 0), ×6, 9 cm⁻¹, 1.7 km/s, 130 ps, 4.9%; branch 3 at q = (1/9, 0, 0), ×6, 17 cm⁻¹, 3.1 km/s, 36 ps, 4.5%; branch 1 at q = (1/9, 0, 1/3), ×6, 13 cm⁻¹, 1.8 km/s, 83 ps, 3.0%; branch 3 at q = (0, 0, 1/3), ×2, 17 cm⁻¹, 3.5 km/s, 57 ps, 3.0%; branch 1 at q = (0, 1/9, 1/3), ×6, 13 cm⁻¹, 1.8 km/s, 75 ps, 2.7%; branch 3 at q = (1/9, 0, 1/3), ×6, 25 cm⁻¹, 3.3 km/s, 22 ps, 2.6%; branch 3 at q = (0, 1/9, 1/3), ×6, 25 cm⁻¹, 3.3 km/s, 21 ps, 2.5%; branch 2 at q = (1/9, 0, 0), ×6, 12 cm⁻¹, 2.2 km/s, 36 ps, 2.3%. The modes nearest Γ also stand for the longer waves that the mesh misses, so their shares, and those of the lowest frequencies, depend on the mesh.", "It would be 16% higher without four-phonon scattering, 1% higher with one isotope of each element, and the same by relaxation times, which treat every collision as resisting the flow. Tunnelling between modes gives 11% of it, or 0.14 W/(m K), which is left out of the shares of the heat above. Our own correction for the longest sound waves, which phono3py's mesh samples poorly, gives 12% of the conductivity. In grains of 100 nm, whose walls scatter every phonon, it is 0.95 W/(m K), or 73% as much. That includes 0.14 W/(m K) of tunnelling, which was calculated again with the walls' scattering added to the modes' widths. Of the heat in those grains, tunnelling aside, half is carried below 33 cm⁻¹ and nine tenths below 78, and the lowest three branches carry 74%. With tunnelling, the conductivity within such a grain is 0.88 W/(m K) along a, 0.88 along b and 1.08 along c. Tunnelling isn't calculated again for the mean values without four-phonon scattering and with one isotope of each element, but is held at 0.14 W/(m K).", "By the fitted force constants, the lowest optical mode at Γ is 52 cm⁻¹, with 95% of its kinetic energy on Te; and the lowest mode of the waves that double the cell, at q = (1/2, 0, 1/2), is 35 cm⁻¹, moving the atoms mostly perpendicular to c, with 70% of its kinetic energy on Te and 27% on La. Under 40 cm⁻¹ the fit can be off by tens of cm⁻¹, and can hide a weak instability. A mode can be low because its atoms are heavy, so these shares needn't show which atom is held most loosely.", "At 600 K its phonons are strongly damped. Heat then also shifts their frequencies, which is left out, and can change the value by a third or more.", "A separate calculation of its harmonic spectrum, by frozen waves, found no imaginary mode at its own wavevectors."]}, "run_times": {"this_property": ["Drawing of randomly displaced supercells: 2 s on 4 vCPUs (AMD EPYC).", "r²SCAN+rVV10 single point, 104 runs: from 4 s (42 atoms, 4 k-points) to 55 s (70 atoms, 9 k-points) on 16 vCPUs, summing to 31 min.", "r²SCAN DFPT permittivity and Born charges with their ground state (14 atoms, 50 k-points, further k-points of its own for the field's response): 17 s on 16 vCPUs (AMD EPYC).", "phono3py and FourPhonon, phonon Boltzmann transport with three-phonon scattering and randomly sampled four-phonon processes, after a fit of force constants to given forces (14 atoms, 729 three-phonon q-points): 5.8 min on 16 vCPUs (AMD EPYC).", "Together these used 9.9 vCPU-hours."]}}